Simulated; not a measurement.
{"formula": "Cu2CdSnS4", "space_group": "Pmn2_1", "property": "point defect", "of": {"defect": "Cd on Cu's site"}, "method": {"name": "r²SCAN supercell at one k-point, searched from several starting structures in PBEsol, corrected for its size, and set against HSE06's band edges", "program": "VASP 6.6.1, with our DFT code for the band edges and the permittivity, and pydefect 0.10.1 for the correction"}, "notes": ["Only the nearest neighbours are listed, so longer bonds may be left out.", "The remaining notes are on the crystal's structure and ground state.", "r²SCAN puts Cu's and Ag's filled d levels too high, so such a compound's gap is typically 0.6 to 1.1 eV too narrow, and can close."], "caution": "Some of these results are doubtful; see the notes after them.", "values": {"host_band_gap_eV": 1.13, "stable_charges": [1, 0], "transition_levels": [{"charges": "+1/0", "above_valence_band_eV": 1.12, "below_conduction_band_eV": 0.01, "kind": "shallow donor"}], "formation_energy_with_fermi_level_at_valence_band_top_eV": {"+1": -0.21, "0": 0.91, "-1": 2.31}, "formation_energy_with_fermi_level_in_mid_gap_eV": 0.36, "growth_for_these_energies": {"favours_the_defect": "most", "chemical_potentials_from_elements_at_0_K_eV": {"Cd": -0.78, "Cu": 0.0}, "in_equilibrium_with": ["the phases into which the crystal would decompose, in its place", "solid CdS from the Materials Project", "solid SnS from the Materials Project", "solid Cu₃SnS₄ from Alexandria"]}}, "structure": {"cell": {"a": 7.853, "b": 6.719, "c": 6.43}, "sites": [["Cu", "4b", 0.2504, 0.1677, 0], ["Cd", "2a", 0, 0.3335, 0.5015], ["Sn", "2a", 0, 0.6737, 0.9994], ["S", "2a", 0, 0.3235, 0.8981], ["S", "2a", 0, 0.6951, 0.3787], ["S", "4b", 0.257, 0.1477, 0.3573]], "relaxed_in": "r²SCAN", "starting_structure": "a guess, made by putting other elements into a known structure and scaling its cell"}, "ground_state": {"method": "r²SCAN", "program": "our DFT code", "energy_above_hull_meV_per_atom": 9, "magnetic_order": "none"}, "notes_on_the_results": {"notes": ["Charges from +1 to −1 were calculated, in a supercell of 64 atoms whose images lie 12.2 Å apart. There, at one mean-value k-point, away from Γ, VASP relaxed eleven defect structures with PBEsol, and then, with r²SCAN, the best at each charge that the defect held. A relaxation stops, often at its first step in the second functional, once it is predicted to gain under 4 meV more in the first or 8 meV in the second, and that gain is counted. One that runs out of steps may have up to 50 meV left. The size correction (after Kumagai and Oba) uses a static permittivity of 10.8 to 11.8 by axis, from our DFT code's perturbation theory with r²SCAN. That functional gives this crystal a direct gap of only 0.33 eV, so the permittivity is a rough one, from a coarse k-mesh that avoids the points of high symmetry.", "Aligned by the mean electrostatic potential, HSE06's valence-band top lies 0.66 eV below r²SCAN's, and its conduction-band bottom 0.13 eV above r²SCAN's, whose gap is 0.34 eV with the supercell's settings. These values leave out spin–orbit coupling, which narrows the ground state's gap by 0.02 eV. Unless it is said below, a deep level stays put while those edges move, so its depth changes by that edge's shift.", "The level (+1/0) is shallow: no deeper state of its electron was found by a search that began in PBEsol, and a hydrogen-like model with a calculated band mass of 0.13 free-electron masses binds it by roughly 0.014 eV. No negative state was found to be stable in the gap (though the crossing (+1/−1) lies only 0.13 eV inside the conduction band).", "At a charge of +1, it has 4 S at 2.52 Å, where Cu had 4 S at 2.31 Å.", "At a charge of −1 it or the atoms near it can rearrange, but the best such structure that was found misses being stable by 0.27 eV where it comes nearest: it has 4 S at 2.49 to 2.57 Å, where Cu had 4 S at 2.31 Å, and one S atom has moved 0.9 Å towards the defect's site.", "These energies put the crystal 9 meV per atom above its competing phases of other formulas, which is within the functional's error, so it is taken as level with them, which narrows the chemical potentials' range or fixes them.", "With the Fermi level less than 0.21 eV above the valence-band top its energy is below zero, so it would form until it had pushed the Fermi level back.", "Another form of this crystal is 3 meV per atom lower, so this one may be unstable to a distortion that this supercell can't hold."], "on_the_method": {"known_error": "This sort of defect wasn't checked systematically, but donors' levels deeper than 0.1 eV were 0.4 eV from measured ones on average, and anion vacancies' 0.6 eV; formation energies were 0.5 eV off for Schottky and Frenkel pairs, nearly all in halides, and a like calculation of neutral oxygen vacancies was 0.8 eV off."}}, "run_times": {"this_property": ["Our DFT code, r²SCAN single point (16 atoms, 36 k-points): 21 s on 4 vCPUs (Intel Xeon).", "Our DFT code, HSE06 single point with band energies (16 atoms, 54 k-points, bands at 1 k-point): 5.2 min on 16 vCPUs (Intel Xeon).", "Our DFT code, r²SCAN single point with band energies (16 atoms, 64 k-points, bands at 4 k-points): 25 s on 4 vCPUs (Intel Xeon).", "Our DFT code, r²SCAN DFPT permittivity and Born charges with their ground state (16 atoms, 36 k-points): 6.5 min on 16 vCPUs (Intel Xeon).", "Our DFT code, r²SCAN DFPT Γ-point phonons with their ground state (16 atoms, 36 k-points): 57 min on 16 vCPUs (Intel Xeon).", "pydefect, finite-size charge corrections, 14 runs: 2 s each on 4 vCPUs, summing to 28 s.", "Its runs, timed or not, include those on the perfect crystal, and any on an element, but not those behind its hull of competing phases."]}}